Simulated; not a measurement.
{"material": "amorphous Y₀.₈Al₀.₂O₁.₅ on Ge", "family": "amorphous insulators on silicon, germanium and other cubic channels", "design": {"channel": "Ge", "host": "Y", "guest": "Al", "share": 0.2, "nitrogen": 0}, "what": "one periodic stack of amorphous Y₀.₈Al₀.₂O₁.₅ and Ge(001), with two interfaces", "formula": "Al10Y40Ge88O91", "method": "A stack is periodic, with two abrupt interfaces on Ge(001), and has no native oxide, interlayer, hydrogen or fixed charge. The insulator has just enough extra anions to take the electrons of the faces' cut bonds. The insulator was melted and quenched between the faces by the learned potential PET-MAD, with every mass set to 25 u, under restraints that keep the channel whole, its back bonds free of anions, the anions apart and the film unpolarised. Then r²SCAN relaxed it for up to about eight steps at one k-point, with the channel's inner planes held, and lined up the two sides by the potentials at their atoms. The insulator's edges are medians over 6 cells of the glass alone, which PET-MAD quenched and r²SCAN relaxed. They are from PBE0 with 1/ε∞ of exact exchange, in one snapshot of PET-MAD's zero-point and 300 K vibrations. The channel's edges are HSE06's at r²SCAN's lattice, with the valence edge raised as spin–orbit coupling raises r²SCAN's. The code is our DFT code, but for the channel's lattice and spin–orbit shift and the glass's ε∞, which are VASP's.", "check_against_measurements": {"summary": "This method failed its check, against internal photoemission from one group on 12 channels and photoemission from seven groups on silicon. Between channels, a change in the insulator's conduction edge over the channel's valence edge was 0.68 eV off (root mean square), where 0.5 was allowed and predicting no change gives 0.70. A change of insulator was 0.69 eV off for electrons, against 0.64, and 0.87 for holes, against 0.92. Without silica, both were about twice as far off as predicting no change. Against internal photoemission, the conduction edges of insulators other than silica lay 0.5 eV too low on silicon, on average, and 0.5 eV too high on germanium. Barriers for holes were 0.7 eV too high on average, and Al₂O₃'s and HfO₂'s on silicon 0.9 to 2.3 eV too high. Nine of the alloy channels weren't compared, SiGe among them. The channel's gap, which the barrier for electrons subtracts, is unchecked, as are the density, the permittivity and the bonds.", "properties": {}}, "caveats": ["The potential feels no long-range field, and it sets where the ions near the interface end up, and so the interface's dipole. Melting eight pairs again in r²SCAN moved their mean barriers by up to 0.7 eV, and the standard errors leave that out.", "A stack has a gap if r²SCAN gives it over 0.3 eV at its one k-point. The others are averaged in, and the mean is unsound if they are the majority.", "By our own rule, a cell is partly crystallised if its cations' strongest Bragg peak is over half a perfect crystal's. Glassy ones have 0.15 to 0.4 of it, and some lie between.", "The hybrid's gaps of these glasses can miss those of real films by about 2 eV either way. Silica's is 9.9 eV against a measured 8.9 (Afanas'ev and Stesmans, 2000)."], "this_stack": {"electron_barrier_ev": 2.778, "hole_barrier_ev": 2.699, "r2scan_gap_at_one_k_point_ev": 0.943}, "mean_of_all_stacks": {"electron_barrier_ev": 2.698, "hole_barrier_ev": 2.779, "percent_with_a_gap": 90.0}, "partly_crystallised": false, "strongest_bragg_peak_of_the_cations": 0.234, "mean_atom_of_the_channel_faces": {"bonds_to_insulator_anions": 2.062, "bonds_to_insulator_cations": 0.062, "bonds_along_the_face": 0.0, "share_with_under_four_bonds": 0.0}, "largest_force_left_ev_angstrom": 0.134, "quench_ps": 13.8, "structure_from_learned_potential": {"lattice_angstrom": [[11.361, 0.0, 0.0], [0.0, 11.361, 0.0], [0.0, 0.0, 32.666]], "sites_fractional": [["Ge", 0.0099, 0.028, 0.4386], ["Ge", 0.2222, 0.2386, 0.4368], ["Ge", 0.0075, 0.5106, 0.4343], ["Ge", 0.224, 0.7337, 0.4262], ["Ge", 0.5098, 0.009, 0.4406], ["Ge", 0.7311, 0.2269, 0.4351], ["Ge", 0.5235, 0.5286, 0.4313], ["Ge", 0.7275, 0.7414, 0.4368], ["Ge", 0.1157, 0.371, 0.3903], ["Ge", 0.3732, 0.1277, 0.3969], ["Ge", 0.1116, 0.8851, 0.3921], ["Ge", 0.375, 0.627, 0.3868], ["Ge", 0.6253, 0.3739, 0.3928], ["Ge", 0.8724, 0.1252, 0.3906], ["Ge", 0.6156, 0.8756, 0.3926], ["Ge", 0.8697, 0.6296, 0.3937], ["Ge", 0.9958, 0.2477, 0.347], ["Ge", 0.2518, 0.0019, 0.3503], ["Ge", 0.9951, 0.751, 0.3487], ["Ge", 0.2479, 0.4941, 0.3477], ["Ge", 0.4962, 0.2493, 0.35], ["Ge", 0.7479, 0.9956, 0.349], ["Ge", 0.5003, 0.7528, 0.3465], ["Ge", 0.7519, 0.4993, 0.3493], ["Ge", 0.125, 0.125, 0.3043], ["Ge", 0.375, 0.375, 0.3043], ["Ge", 0.125, 0.625, 0.3043], ["Ge", 0.375, 0.875, 0.3043], ["Ge", 0.625, 0.125, 0.3043], ["Ge", 0.875, 0.375, 0.3043], ["Ge", 0.625, 0.625, 0.3043], ["Ge", 0.875, 0.875, 0.3043], ["Ge", 0.0, 0.0, 0.2608], ["Ge", 0.25, 0.25, 0.2608], ["Ge", 0.0, 0.5, 0.2608], ["Ge", 0.25, 0.75, 0.2608], ["Ge", 0.5, 0.0, 0.2608], ["Ge", 0.75, 0.25, 0.2608], ["Ge", 0.5, 0.5, 0.2608], ["Ge", 0.75, 0.75, 0.2608], ["Ge", 0.125, 0.375, 0.2174], ["Ge", 0.375, 0.125, 0.2174], ["Ge", 0.125, 0.875, 0.2174], ["Ge", 0.375, 0.625, 0.2174], ["Ge", 0.625, 0.375, 0.2174], ["Ge", 0.875, 0.125, 0.2174], ["Ge", 0.625, 0.875, 0.2174], ["Ge", 0.875, 0.625, 0.2174], ["Ge", 0.0, 0.25, 0.1739], ["Ge", 0.25, 0.0, 0.1739], ["Ge", 0.0, 0.75, 0.1739], ["Ge", 0.25, 0.5, 0.1739], ["Ge", 0.5, 0.25, 0.1739], ["Ge", 0.75, 0.0, 0.1739], ["Ge", 0.5, 0.75, 0.1739], ["Ge", 0.75, 0.5, 0.1739], ["Ge", 0.125, 0.125, 0.1304], ["Ge", 0.375, 0.375, 0.1304], ["Ge", 0.125, 0.625, 0.1304], ["Ge", 0.375, 0.875, 0.1304], ["Ge", 0.625, 0.125, 0.1304], ["Ge", 0.875, 0.375, 0.1304], ["Ge", 0.625, 0.625, 0.1304], ["Ge", 0.875, 0.875, 0.1304], ["Ge", 0.9985, 0.0011, 0.0858], ["Ge", 0.251, 0.2526, 0.0854], ["Ge", 0.0084, 0.498, 0.0832], ["Ge", 0.2517, 0.7488, 0.0832], ["Ge", 0.5027, 0.9973, 0.0856], ["Ge", 0.7569, 0.2442, 0.0867], ["Ge", 0.4974, 0.5055, 0.0866], ["Ge", 0.7521, 0.7541, 0.0881], ["Ge", 0.1419, 0.3773, 0.0359], ["Ge", 0.3839, 0.1305, 0.0438], ["Ge", 0.1293, 0.885, 0.0413], ["Ge", 0.3857, 0.6317, 0.0372], ["Ge", 0.635, 0.3812, 0.0494], ["Ge", 0.8802, 0.1258, 0.039], ["Ge", 0.6305, 0.8729, 0.0424], ["Ge", 0.8923, 0.6488, 0.0453], ["Ge", 0.0359, 0.2203, 0.9945], ["Ge", 0.2505, 0.0203, 0.0], ["Ge", 0.9826, 0.7964, 0.9939], ["Ge", 0.2801, 0.4998, 0.9889], ["Ge", 0.5035, 0.2735, 0.0042], ["Ge", 0.7531, 0.9896, 0.9958], ["Ge", 0.5497, 0.7255, 0.9939], ["Ge", 0.7529, 0.525, 0.0115], ["O", 0.8867, 0.1477, 0.5489], ["Y", 0.6944, 0.3933, 0.6213], ["Y", 0.4447, 0.6606, 0.7029], ["Y", 0.6902, 0.1238, 0.6956], ["O", 0.49, 0.7744, 0.7548], ["O", 0.6751, 0.4357, 0.9077], ["O", 0.5544, 0.7809, 0.9435], ["O", 0.0165, 0.2243, 0.7519], ["Y", 0.9612, 0.5726, 0.9308], ["Y", 0.5599, 0.5837, 0.5309], ["O", 0.7764, 0.8105, 0.4809], ["O", 0.7815, 0.9176, 0.5694], ["O", 0.3563, 0.449, 0.6222], ["O", 0.3633, 0.2559, 0.561], ["O", 0.1502, 0.584, 0.9699], ["Al", 0.7112, 0.5982, 0.6837], ["O", 0.8196, 0.4898, 0.6744], ["O", 0.8152, 0.3725, 0.7886], ["O", 0.8546, 0.4659, 0.9755], ["O", 0.2622, 0.7858, 0.7276], ["O", 0.2174, 0.4606, 0.5439], ["O", 0.6899, 0.0114, 0.9472], ["O", 0.5153, 0.2798, 0.6291], ["O", 0.231, 0.5871, 0.8028], ["Y", 0.1203, 0.6569, 0.6999], ["O", 0.1374, 0.6042, 0.4436], ["Y", 0.9841, 0.2125, 0.8772], ["O", 0.9642, 0.6952, 0.7389], ["O", 0.9374, 0.4148, 0.8855], ["Al", 0.2182, 0.6362, 0.9232], ["O", 0.2649, 0.9482, 0.6522], ["O", 0.7746, 0.2026, 0.8884], ["Y", 0.2987, 0.1828, 0.8558], ["O", 0.8196, 0.6549, 0.895], ["Y", 0.3708, 0.1511, 0.7518], ["O", 0.617, 0.5048, 0.8207], ["Al", 0.8784, 0.2334, 0.7781], ["O", 0.5413, 0.0081, 0.7891], ["O", 0.9306, 0.574, 0.8125], ["O", 0.8531, 0.8779, 0.9755], ["O", 0.1944, 0.9333, 0.5485], ["O", 0.0203, 0.0263, 0.6053], ["O", 0.1464, 0.3057, 0.8448], ["O", 0.9643, 0.4649, 0.482], ["O", 0.4588, 0.4867, 0.4776], ["O", 0.4362, 0.0259, 0.8746], ["Y", 0.772, 0.8408, 0.9034], ["Y", 0.2821, 0.5501, 0.4917], ["O", 0.4148, 0.2968, 0.7964], ["O", 0.6838, 0.9395, 0.7289], ["O", 0.342, 0.5461, 0.9353], ["Y", 0.8854, 0.519, 0.7485], ["O", 0.1415, 0.1133, 0.9774], ["O", 0.1264, 0.0749, 0.875], ["O", 0.296, 0.5472, 0.7043], ["O", 0.4199, 0.9857, 0.7176], ["Al", 0.5165, 0.9469, 0.837], ["Y", 0.7805, 0.4952, 0.8558], ["Y", 0.6367, 0.8297, 0.6166], ["O", 0.7964, 0.2477, 0.4825], ["O", 0.04, 0.8349, 0.6716], ["O", 0.6285, 0.6271, 0.4577], ["O", 0.4516, 0.8062, 0.8387], ["Y", 0.0966, 0.8919, 0.888], ["Y", 0.2367, 0.5722, 0.5969], ["O", 0.0928, 0.5663, 0.64], ["Y", 0.0966, 0.8427, 0.6051], ["Y", 0.8645, 0.849, 0.706], ["Al", 0.1047, 0.3066, 0.7172], ["Y", 0.3136, 0.4476, 0.7673], ["Al", 0.366, 0.8574, 0.6262], ["O", 0.1014, 0.2508, 0.54], ["O", 0.4017, 0.3754, 0.9806], ["O", 0.7114, 0.6098, 0.7376], ["Al", 0.277, 0.929, 0.7059], ["O", 0.0517, 0.4549, 0.7197], ["O", 0.2735, 0.0796, 0.8018], ["O", 0.6382, 0.1023, 0.4531], ["O", 0.7506, 0.7945, 0.8066], ["O", 0.126, 0.1254, 0.4577], ["O", 0.6526, 0.1318, 0.5592], ["Al", 0.5376, 0.9201, 0.7438], ["O", 0.6361, 0.0204, 0.6371], ["O", 0.8675, 0.4078, 0.5874], ["O", 0.4663, 0.9537, 0.4874], ["O", 0.967, 0.2419, 0.9472], ["O", 0.4865, 0.4919, 0.746], ["O", 0.6568, 0.9622, 0.8616], ["Al", 0.4411, 0.3614, 0.5898], ["Y", 0.6153, 0.674, 0.7917], ["Y", 0.6006, 0.1282, 0.9008], ["O", 0.324, 0.9586, 0.9592], ["O", 0.9192, 0.1357, 0.8181], ["O", 0.2524, 0.7729, 0.9022], ["Y", 0.944, 0.7698, 0.8064], ["O", 0.8693, 0.0284, 0.6767], ["O", 0.2618, 0.3004, 0.7247], ["Y", 0.5083, 0.1061, 0.5944], ["O", 0.4531, 0.9166, 0.5857], ["O", 0.9485, 0.9942, 0.4862], ["O", 0.5802, 0.5255, 0.6663], ["O", 0.4554, 0.2651, 0.8869], ["Y", 0.29, 0.7686, 0.7986], ["O", 0.7419, 0.7393, 0.664], ["O", 0.1113, 0.5915, 0.889], ["O", 0.5639, 0.432, 0.5683], ["O", 0.2874, 0.7495, 0.4743], ["O", 0.4744, 0.7852, 0.6542], ["O", 0.0089, 0.7265, 0.5657], ["O", 0.9279, 0.9329, 0.7672], ["Y", 0.9754, 0.4177, 0.6446], ["Y", 0.063, 0.0663, 0.5393], ["Y", 0.4355, 0.3864, 0.6818], ["O", 0.1781, 0.0344, 0.7257], ["Y", 0.841, 0.7564, 0.5424], ["O", 0.7499, 0.1661, 0.7592], ["Y", 0.7813, 0.3138, 0.9412], ["O", 0.6751, 0.69, 0.5676], ["O", 0.2704, 0.7557, 0.6045], ["O", 0.7696, 0.2393, 0.6473], ["Y", 0.0571, 0.0589, 0.6706], ["Y", 0.7635, 0.9963, 0.7983], ["O", 0.1287, 0.8527, 0.8196], ["O", 0.9177, 0.8856, 0.8654], ["Y", 0.8171, 0.082, 0.6085], ["O", 0.021, 0.7675, 0.9423], ["Al", 0.2402, 0.3096, 0.5336], ["Y", 0.3491, 0.848, 0.5298], ["Y", 0.7557, 0.0535, 0.5128], ["Y", 0.4103, 0.8642, 0.9122], ["Y", 0.0853, 0.045, 0.789], ["Y", 0.085, 0.484, 0.8391], ["O", 0.067, 0.2565, 0.6677], ["O", 0.5936, 0.2518, 0.9592], ["O", 0.3848, 0.6479, 0.5393], ["O", 0.533, 0.248, 0.7192], ["Y", 0.5955, 0.353, 0.7771], ["O", 0.6376, 0.5971, 0.9837], ["Y", 0.4938, 0.4173, 0.92], ["Y", 0.9221, 0.331, 0.5296], ["O", 0.2642, 0.3253, 0.4791]]}, "structure_after_r2scan": {"lattice_angstrom": [[11.361, 0.0, 0.0], [0.0, 11.361, 0.0], [0.0, 0.0, 32.666]], "sites_fractional": [["Ge", 0.008, 0.028, 0.438], ["Ge", 0.2201, 0.2373, 0.4363], ["Ge", 0.0076, 0.5098, 0.4338], ["Ge", 0.2235, 0.7323, 0.4266], ["Ge", 0.5096, 0.0106, 0.4401], ["Ge", 0.7294, 0.2277, 0.435], ["Ge", 0.5204, 0.5291, 0.4313], ["Ge", 0.7249, 0.7417, 0.4361], ["Ge", 0.1147, 0.3705, 0.3903], ["Ge", 0.3723, 0.1281, 0.3971], ["Ge", 0.1117, 0.8842, 0.3927], ["Ge", 0.3733, 0.628, 0.3868], ["Ge", 0.6236, 0.3754, 0.3931], ["Ge", 0.8702, 0.1264, 0.3906], ["Ge", 0.6143, 0.8763, 0.3925], ["Ge", 0.8693, 0.6297, 0.3942], ["Ge", 0.9954, 0.2471, 0.3463], ["Ge", 0.2513, 0.0014, 0.35], ["Ge", 0.9953, 0.7505, 0.3485], ["Ge", 0.2472, 0.4937, 0.3474], ["Ge", 0.4962, 0.2492, 0.3496], ["Ge", 0.7474, 0.9954, 0.3483], ["Ge", 0.5003, 0.7526, 0.346], ["Ge", 0.7518, 0.4994, 0.349], ["Ge", 0.125, 0.125, 0.3043], ["Ge", 0.375, 0.375, 0.3043], ["Ge", 0.125, 0.625, 0.3043], ["Ge", 0.375, 0.875, 0.3043], ["Ge", 0.625, 0.125, 0.3043], ["Ge", 0.875, 0.375, 0.3043], ["Ge", 0.625, 0.625, 0.3043], ["Ge", 0.875, 0.875, 0.3043], ["Ge", 0.0, 0.0, 0.2608], ["Ge", 0.25, 0.25, 0.2608], ["Ge", 0.0, 0.5, 0.2608], ["Ge", 0.25, 0.75, 0.2608], ["Ge", 0.5, 0.0, 0.2608], ["Ge", 0.75, 0.25, 0.2608], ["Ge", 0.5, 0.5, 0.2608], ["Ge", 0.75, 0.75, 0.2608], ["Ge", 0.125, 0.375, 0.2174], ["Ge", 0.375, 0.125, 0.2174], ["Ge", 0.125, 0.875, 0.2174], ["Ge", 0.375, 0.625, 0.2174], ["Ge", 0.625, 0.375, 0.2174], ["Ge", 0.875, 0.125, 0.2174], ["Ge", 0.625, 0.875, 0.2174], ["Ge", 0.875, 0.625, 0.2174], ["Ge", 0.0, 0.25, 0.1739], ["Ge", 0.25, 0.0, 0.1739], ["Ge", 0.0, 0.75, 0.1739], ["Ge", 0.25, 0.5, 0.1739], ["Ge", 0.5, 0.25, 0.1739], ["Ge", 0.75, 0.0, 0.1739], ["Ge", 0.5, 0.75, 0.1739], ["Ge", 0.75, 0.5, 0.1739], ["Ge", 0.125, 0.125, 0.1304], ["Ge", 0.375, 0.375, 0.1304], ["Ge", 0.125, 0.625, 0.1304], ["Ge", 0.375, 0.875, 0.1304], ["Ge", 0.625, 0.125, 0.1304], ["Ge", 0.875, 0.375, 0.1304], ["Ge", 0.625, 0.625, 0.1304], ["Ge", 0.875, 0.875, 0.1304], ["Ge", 0.9978, 0.0003, 0.0861], ["Ge", 0.2509, 0.2524, 0.0857], ["Ge", 0.0093, 0.4968, 0.0836], ["Ge", 0.2518, 0.7477, 0.0839], ["Ge", 0.5018, 0.9971, 0.0865], ["Ge", 0.7562, 0.2443, 0.0874], ["Ge", 0.4973, 0.5053, 0.0871], ["Ge", 0.753, 0.7537, 0.0884], ["Ge", 0.1403, 0.3759, 0.0357], ["Ge", 0.3843, 0.1296, 0.044], ["Ge", 0.129, 0.8832, 0.0419], ["Ge", 0.3847, 0.6302, 0.0377], ["Ge", 0.6347, 0.3808, 0.0498], ["Ge", 0.8776, 0.1247, 0.0391], ["Ge", 0.6288, 0.8727, 0.0433], ["Ge", 0.8927, 0.6463, 0.0455], ["Ge", 0.0331, 0.2187, 0.9956], ["Ge", 0.2493, 0.0195, 0.0012], ["Ge", 0.9824, 0.7935, 0.9947], ["Ge", 0.2796, 0.4998, 0.9903], ["Ge", 0.5029, 0.2746, 0.0051], ["Ge", 0.7523, 0.9858, 0.9968], ["Ge", 0.5484, 0.7246, 0.9954], ["Ge", 0.7526, 0.5237, 0.0124], ["O", 0.8874, 0.1455, 0.5487], ["Y", 0.6953, 0.3899, 0.6207], ["Y", 0.4436, 0.6578, 0.7025], ["Y", 0.6875, 0.1199, 0.6955], ["O", 0.487, 0.7712, 0.7552], ["O", 0.6719, 0.4345, 0.9079], ["O", 0.5513, 0.7796, 0.9451], ["O", 0.0145, 0.2244, 0.7528], ["Y", 0.9581, 0.571, 0.9307], ["Y", 0.5571, 0.5818, 0.531], ["O", 0.7712, 0.8109, 0.4805], ["O", 0.7767, 0.9175, 0.569], ["O", 0.3559, 0.4442, 0.6224], ["O", 0.3645, 0.2524, 0.5608], ["O", 0.1484, 0.5813, 0.971], ["Al", 0.7095, 0.5966, 0.683], ["O", 0.8182, 0.4892, 0.6733], ["O", 0.8134, 0.371, 0.7888], ["O", 0.8521, 0.4653, 0.9756], ["O", 0.2589, 0.7845, 0.7278], ["O", 0.2187, 0.4561, 0.5441], ["O", 0.6881, 0.009, 0.9486], ["O", 0.5154, 0.2766, 0.629], ["O", 0.2287, 0.5845, 0.8029], ["Y", 0.1187, 0.6563, 0.6992], ["O", 0.1371, 0.603, 0.4437], ["Y", 0.982, 0.2097, 0.8775], ["O", 0.9627, 0.6928, 0.739], ["O", 0.9334, 0.4126, 0.8862], ["Al", 0.2159, 0.6333, 0.9241], ["O", 0.2633, 0.9481, 0.6526], ["O", 0.772, 0.1991, 0.8894], ["Y", 0.296, 0.1803, 0.856], ["O", 0.817, 0.6532, 0.8953], ["Y", 0.3664, 0.1503, 0.7519], ["O", 0.6153, 0.5022, 0.8203], ["Al", 0.8755, 0.2316, 0.7784], ["O", 0.5393, 0.0038, 0.79], ["O", 0.9288, 0.5717, 0.8127], ["O", 0.8535, 0.8754, 0.977], ["O", 0.1948, 0.9303, 0.5492], ["O", 0.0178, 0.0218, 0.605], ["O", 0.1429, 0.3037, 0.846], ["O", 0.9687, 0.4624, 0.4821], ["O", 0.4574, 0.4862, 0.478], ["O", 0.4333, 0.0234, 0.8754], ["Y", 0.7695, 0.839, 0.9025], ["Y", 0.2799, 0.5471, 0.4917], ["O", 0.4116, 0.2952, 0.7966], ["O", 0.681, 0.936, 0.7297], ["O", 0.3411, 0.545, 0.9368], ["Y", 0.8838, 0.5167, 0.7481], ["O", 0.1403, 0.1135, 0.9792], ["O", 0.1241, 0.0728, 0.8759], ["O", 0.2942, 0.5464, 0.7044], ["O", 0.4164, 0.9838, 0.7188], ["Al", 0.5134, 0.9439, 0.8379], ["Y", 0.7778, 0.4932, 0.8555], ["Y", 0.6339, 0.8285, 0.6159], ["O", 0.7953, 0.2486, 0.4825], ["O", 0.0381, 0.8331, 0.6717], ["O", 0.6251, 0.6284, 0.457], ["O", 0.4476, 0.804, 0.8398], ["Y", 0.0959, 0.8897, 0.8875], ["Y", 0.2403, 0.5698, 0.5966], ["O", 0.0938, 0.5656, 0.6394], ["Y", 0.0936, 0.8385, 0.6048], ["Y", 0.8624, 0.8462, 0.7056], ["Al", 0.101, 0.3044, 0.717], ["Y", 0.3106, 0.4462, 0.7669], ["Al", 0.3639, 0.8571, 0.6264], ["O", 0.1031, 0.2459, 0.5404], ["O", 0.3984, 0.3736, 0.9819], ["O", 0.7108, 0.6081, 0.737], ["Al", 0.2743, 0.9273, 0.7062], ["O", 0.0488, 0.4528, 0.7191], ["O", 0.2702, 0.0771, 0.8021], ["O", 0.6373, 0.1034, 0.4533], ["O", 0.7486, 0.7907, 0.8078], ["O", 0.1235, 0.1253, 0.4574], ["O", 0.655, 0.1339, 0.5601], ["Al", 0.5342, 0.9171, 0.7443], ["O", 0.634, 0.0183, 0.637], ["O", 0.8681, 0.4025, 0.5872], ["O", 0.4655, 0.954, 0.4869], ["O", 0.9656, 0.24, 0.948], ["O", 0.4843, 0.4887, 0.7458], ["O", 0.6537, 0.9599, 0.8624], ["Al", 0.4413, 0.3581, 0.5897], ["Y", 0.6142, 0.6708, 0.7911], ["Y", 0.5979, 0.1256, 0.9017], ["O", 0.3228, 0.9569, 0.9605], ["O", 0.9164, 0.1335, 0.8183], ["O", 0.2495, 0.7705, 0.9037], ["Y", 0.9423, 0.7672, 0.8063], ["O", 0.8669, 0.0253, 0.6765], ["O", 0.2576, 0.2988, 0.725], ["Y", 0.5081, 0.1042, 0.5938], ["O", 0.4516, 0.9145, 0.5858], ["O", 0.9464, 0.9931, 0.4856], ["O", 0.5779, 0.5247, 0.6665], ["O", 0.4526, 0.2617, 0.8879], ["Y", 0.2887, 0.7663, 0.7982], ["O", 0.7391, 0.738, 0.6636], ["O", 0.1106, 0.5867, 0.8897], ["O", 0.5633, 0.4314, 0.5689], ["O", 0.2842, 0.7472, 0.4753], ["O", 0.4722, 0.7858, 0.6549], ["O", 0.0038, 0.7281, 0.5648], ["O", 0.9248, 0.9297, 0.7674], ["Y", 0.9757, 0.4173, 0.6441], ["Y", 0.062, 0.0619, 0.5391], ["Y", 0.4347, 0.3834, 0.6816], ["O", 0.1747, 0.0324, 0.7259], ["Y", 0.8366, 0.7577, 0.5415], ["O", 0.7469, 0.1642, 0.7596], ["Y", 0.7798, 0.3135, 0.9411], ["O", 0.6719, 0.6895, 0.5669], ["O", 0.2685, 0.7534, 0.606], ["O", 0.7664, 0.2365, 0.6482], ["Y", 0.0554, 0.0555, 0.6699], ["Y", 0.7601, 0.9936, 0.7977], ["O", 0.1272, 0.85, 0.8196], ["O", 0.9172, 0.8829, 0.866], ["Y", 0.8152, 0.0809, 0.6083], ["O", 0.0211, 0.7639, 0.9434], ["Al", 0.2412, 0.3056, 0.5333], ["Y", 0.3491, 0.8469, 0.5294], ["Y", 0.7545, 0.0549, 0.5124], ["Y", 0.4077, 0.8614, 0.9131], ["Y", 0.0817, 0.0431, 0.7886], ["Y", 0.0828, 0.4816, 0.8392], ["O", 0.0632, 0.2537, 0.6678], ["O", 0.5917, 0.2512, 0.96], ["O", 0.3816, 0.6444, 0.5403], ["O", 0.5294, 0.2445, 0.7195], ["Y", 0.5922, 0.3503, 0.7765], ["O", 0.6365, 0.5969, 0.9855], ["Y", 0.491, 0.4147, 0.9202], ["Y", 0.9249, 0.3275, 0.5292], ["O", 0.2633, 0.3224, 0.479]]}, "definitions": "The barrier for holes is the channel's valence edge less the insulator's, and that for electrons is the insulator's conduction edge less the channel's. By our own rule, the glass's valence edge passes over one filled level for every 20 anions, which in oxides usually puts it 0.2 to 0.7 eV under the highest, and with nitrogen can put it further. Its conduction edge passes over up to as many empty levels that are spread over fewer than ten atoms.", "run_times": ["r²SCAN and HSE06 on the channel's crystal in our DFT code (8 atoms): 44 s on 16 vCPUs (Intel Xeon).", "melt, quench and vibrations of the glass with PET-MAD, 6 runs (100 atoms): 1,628 to 1,835 s each on 4 vCPUs (AMD EPYC, Intel Xeon).", "r²SCAN relaxation of the glass in our DFT code, 6 runs (100 atoms): 88 to 340 s each on 16 vCPUs (AMD EPYC, Intel Xeon).", "levels of the glass in our DFT code, once with HSE06 and twice with dielectric-dependent PBE0, 6 runs (100 atoms): 212 to 380 s each on 16 vCPUs (AMD EPYC, Intel Xeon).", "melt and quench of the insulator on the channel with PET-MAD, 10 runs (229 atoms): 599 to 1,861 s each on 16 vCPUs (AMD EPYC, Intel Xeon).", "r²SCAN relaxation of the stack in our DFT code, 10 runs (229 atoms): 166 to 407 s each on 16 vCPUs (AMD EPYC, Intel Xeon)."]}